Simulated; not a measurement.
{"formula": "Tl2(IO3)3", "space_group": "P-1", "property": "point defect", "of": {"defect": "O vacancy", "site": ["O", "2i", 0.4145, 0.1987, 0.4112]}, "method": {"name": "HSE06 supercell at one k-point, with the atoms held where r²SCAN left them after a search in PBEsol, and corrected for its size", "program": "VASP 6.6.1, with our DFT code for the band gap and the permittivities, and pydefect 0.10.1 for the correction", "known_error": "Seven anion vacancies' levels were 0.5 eV from measured ones on average."}, "notes": ["In such a compound of Tl, HSE06's gap may be too wide as well as too narrow, and the levels' depths err with it.", "The remaining notes are on the crystal's structure and ground state.", "The gap in r²SCAN is typically 20 to 30% too narrow, by our tests."], "caution": "Some of these results are doubtful; see the notes after them.", "structure": {"cell": {"a": 7.129, "b": 7.147, "c": 10.664, "alpha": 87.61, "beta": 72.51, "gamma": 72.22}, "sites": [["Tl", "1a", 0, 0, 0], ["Tl", "1e", 0.5, 0.5, 0], ["Tl", "2i", 0.1652, 0.0381, 0.5979], ["I", "2i", 0.034, 0.5246, 0.8108], ["I", "2i", 0.4129, 0.4474, 0.3686], ["I", "2i", 0.4463, 0.9645, 0.1926], ["O", "2i", 0.0426, 0.5487, 0.3213], ["O", "2i", 0.081, 0.2112, 0.1817], ["O", "2i", 0.1577, 0.5466, 0.0491], ["O", "2i", 0.2859, 0.1461, 0.8118], ["O", "2i", 0.3219, 0.8375, 0.326], ["O", "2i", 0.3384, 0.5608, 0.61], ["O", "2i", 0.4145, 0.1987, 0.4112], ["O", "2i", 0.4335, 0.827, 0.0536], ["O", "2i", 0.4665, 0.6195, 0.8097]], "relaxed_in": "r²SCAN", "starting_structure": "a calculated one from the Materials Project"}, "values": {"host_band_gap_eV": 2.96, "stable_charges": null, "transition_levels": [{"charges": "+2/0", "above_valence_band_eV": 1.28, "below_conduction_band_eV": 1.68}, {"charges": "0/-2", "above_valence_band_eV": null, "below_conduction_band_eV": null}]}, "ground_state": {"method": "r²SCAN", "program": "our DFT code", "energy_above_hull_meV_per_atom": 0, "magnetic_order": "none"}, "notes_on_the_results": {"notes": ["From another starting structure this defect rearranged the whole cell, so a lower form exists, its energies are upper limits, and its levels may be wrong.", "Charges from +2 to −2 were calculated, in a supercell of 84 atoms whose images lie 11.5 Å apart. There, at one mean-value k-point, away from Γ, VASP relaxed eleven defect structures with PBEsol, and then, with r²SCAN, the best at each charge that the defect held. A relaxation stops, often at its first step in the second functional, once it is predicted to gain under 4 meV more in the first or 8 meV in the second, and that gain is counted. One that runs out of steps may have up to 50 meV left. The size correction (after Kumagai and Oba) uses a static permittivity of 11.2 to 18.8 by axis. Of three sites it is on the one that is lowest at a charge of 0, by 0.01 and 0.02 eV in PBEsol. Its other charges were started only there, and on another site its levels may differ. Of the nine sites that O has, only three were calculated.", "VASP then ran HSE06 on five of the defect's structures and on the perfect cell, with the atoms held. Those are the states that were stable in r²SCAN or might become so, and the hybrid hasn't tested any other charge. The valence-band top is the perfect cell's highest level, moved by r²SCAN's step from its k-point to the true top, and the gap of 3.0 eV is HSE06's by our DFT code. These values leave out spin–orbit coupling, which hardly changes the ground state's gap.", "The study in r²SCAN has these doubts. At a charge of −2, but for the move of the conduction-band bottom to HSE06's, electrons are bound hardly more deeply than in the perfect crystal, if at all, and may lie on the host. So that charge isn't counted. Whether a charge more negative than 0 is stable isn't known, since that turns on an energy that this method can't give. The hybrid ran only on its structures, so a level beside a charge of −2 isn't settled here either.", "As the Fermi level rises through the gap, the defect's charge seems to go from +2 to 0, then −2. (+2/0) lies 1.28 eV above the valence-band top and 1.68 eV below the conduction-band bottom. It takes more than one electron at once (negative U), and there the charge +1 lies 0.25 eV higher. (0/−2) isn't settled, and came out 2.33 eV above the valence-band top and 0.63 eV below the conduction-band bottom. It takes more than one electron at once (negative U), and there the charge −1 lies 0.21 eV higher.", "Counting from the valence-band top, the study from r²SCAN's energies, in the same gap, has (+2/0) at 1.19 eV; (0/−2) at 2.21 eV. Not all of that study's levels are settled.", "At a charge of 0, its nearest I (at first 1.81 Å away) moves about 0.1 Å inwards. At a charge of −2, its nearest I (at first 1.81 Å away) moves about 0.05 Å inwards. At a charge of +2, its nearest I (at first 1.81 Å away) moves about 0.55 Å outwards, and one I and one O have formed a bond of 2.01 Å.", "At a charge of +2, HSE06 leaves a force of 0.9 eV/Å, net of any in the perfect cell, on an atom, so that state might gain up to some tenths of an eV by relaxing.", "The remark that a lower form exists rests on a run at a charge of +4, beyond the charges that were calculated here. So a further charge may be stable, but that doesn't show a lower form at any of these."]}, "run_times": {"this_property": ["Our DFT code, r²SCAN single point, 2 runs (28 atoms): 10 s (24 k-points) and 15 s (90 k-points) on 16 vCPUs.", "Our DFT code, HSE06 single point with band energies (28 atoms, 24 k-points, bands at 5 k-points): 4.7 min on 32 vCPUs (Intel Xeon).", "Our DFT code, r²SCAN single point with band energies (28 atoms, 48 k-points, bands at 4 k-points): 11 s on 16 vCPUs (AMD EPYC).", "Our DFT code, r²SCAN DFPT Γ-point phonons, permittivity and Born charges with their ground state (28 atoms, 32 k-points, further k-points of its own for the field's response): 96 s on 16 vCPUs (AMD EPYC).", "pydefect, finite-size charge corrections, 16 runs: 2 to 3 s each on 4 vCPUs (AMD EPYC), summing to 38 s.", "Its runs, timed or not, include those on the perfect crystal, and the semilocal search for the defect's structures."]}}